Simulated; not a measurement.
{"formula": "C30H24N4O2", "space_group": "P1", "property": "electric field gradients and quadrupole couplings", "method": {"name": "r²SCAN+rVV10", "program": "dft", "known_error": "In our tests on 74 crystals, 83 quadrupole couplings of various elements lay typically 10% from the measured ones, and within 25% four times in five, though small ones can be far off."}, "notes": ["The gradients are for atoms at rest. Vzz is the tensor's principal value of largest size. A coupling is the size of eQVzz/h, for the isotope's tabulated quadrupole moment Q (Stone, IAEA, INDC(NDS)-0833, 2021). A site's number counts its element's sites in the structure's order.", "Our tests had no ²H, and no ¹⁴N in a molecule. Where water or a CH₃, NH₃ or NH₄ group turns, a measured coupling is an average, and can be far smaller.", "The remaining notes are on the crystal's structure and ground state.", "In a crystal of molecules, the gap in r²SCAN+rVV10 was typically 35 to 45% narrower than by G₀W₀ in our tests."], "caution": "Some of these results are doubtful; see the notes after them.", "structure": {"cell": {"a": 7.937, "b": 8.89, "c": 9.45, "alpha": 107.28, "beta": 113.2, "gamma": 95.66}, "sites": [["C", "1a", 0, 0, 0], ["C", "1a", 0.0028, 0.1871, 0.2402], ["C", "1a", 0.1255, 0.4919, 1.006], ["C", "1a", 0.155, 0.5486, 0.17], ["C", "1a", 0.1793, 0.1395, 0.2959], ["C", "1a", 0.1824, 0.027, 0.1534], ["C", "1a", 0.2371, 0.3977, 0.9579], ["C", "1a", 0.2949, 0.5067, 0.2856], ["C", "1a", 0.337, 0.9652, 0.1586], ["C", "1a", 0.3455, 0.864, 0.0056], ["C", "1a", 0.3781, 0.3571, 0.0753], ["C", "1a", 0.4048, 0.4095, 0.2388], ["C", "1a", 0.526, 0.975, 0.6854], ["C", "1a", 0.5578, 0.0937, 0.8473], ["C", "1a", 0.642, 0.7839, 0.2842], ["C", "1a", 0.6493, 0.9481, 0.3529], ["C", "1a", 0.6591, 0.5062, 0.7361], ["C", "1a", 0.6694, 0.25, 0.1175], ["C", "1a", 0.6785, 0.5952, 0.8928], ["C", "1a", 0.7177, 0.1404, 0.0041], ["C", "1a", 0.7543, 0.5765, 0.6665], ["C", "1a", 0.8056, 0.7293, 0.3373], ["C", "1a", 0.7912, 0.753, 0.9781], ["C", "1a", 0.8196, 0.0551, 0.4792], ["C", "1a", 0.8646, 0.7355, 0.7513], ["C", "1a", 0.8836, 0.8251, 0.9074], ["C", "1a", 0.8954, 0.109, 0.0716], ["C", "1a", 0.9434, 0.2993, 0.3394], ["C", "1a", 0.9765, 0.8368, 0.4582], ["C", "1a", 0.9827, -0.0002, 0.5306], ["H", "1a", 0.0295, 0.0437, 0.9127], ["H", "1a", 0.0157, 0.5223, 0.9144], ["H", "1a", 0.1034, 0.7929, 0.4991], ["H", "1a", 0.0687, 0.6242, 0.206], ["H", "1a", 0.1151, 0.083, 0.6275], ["H", "1a", 0.1753, 0.3343, 0.5198], ["H", "1a", 0.2163, 0.3558, 0.831], ["H", "1a", 0.2778, 0.736, 0.9663], ["H", "1a", 0.2704, 0.9048, 0.9052], ["H", "1a", 0.3188, 0.5476, 0.4136], ["H", "1a", 0.4037, 0.9858, 0.5859], ["H", "1a", 0.4911, 0.873, 0.0239], ["H", "1a", 0.474, 0.0936, 0.4014], ["H", "1a", 0.5102, 0.3739, 0.3277], ["H", "1a", 0.5028, 0.8508, 0.6834], ["H", "1a", 0.5086, 0.699, 0.1931], ["H", "1a", 0.571, 0.3832, 0.6696], ["H", "1a", 0.606, 0.5412, 0.9489], ["H", "1a", 0.6496, 0.9946, 0.6628], ["H", "1a", 0.7458, 0.5086, 0.5467], ["H", "1a", 0.798, 0.6011, 0.2864], ["H", "1a", 0.8232, 0.1819, 0.5347], ["H", "1a", 0.8075, 0.8213, 0.1007], ["H", "1a", 0.9347, 0.7902, 0.6944], ["O", "1a", 0.0611, 0.3776, 0.5], ["O", "1a", 0.3039, 0.1966, 0.4448], ["N", "1a", 0.4256, 0.167, 0.8617], ["N", "1a", 0.4878, 0.0091, 0.3081], ["N", "1a", 0.4913, 0.2615, 0.0262], ["N", "1a", 0.7757, 0.3307, 0.2805]], "relaxed_in": "r²SCAN+rVV10", "starting_structure": "a measured one from the Crystallography Open Database"}, "values": {"sites": {"C1": {"Vzz_1e21_V_per_m2": 0.76, "asymmetry": 0.93}, "C2": {"Vzz_1e21_V_per_m2": 1.53, "asymmetry": 0.53}, "C3": {"Vzz_1e21_V_per_m2": 3.23, "asymmetry": 0.07}, "C4": {"Vzz_1e21_V_per_m2": 2.84, "asymmetry": 0.11}, "C5": {"Vzz_1e21_V_per_m2": 3.74, "asymmetry": 0.46}, "C6": {"Vzz_1e21_V_per_m2": 0.61, "asymmetry": 0.47}, "C7": {"Vzz_1e21_V_per_m2": 2.49, "asymmetry": 0.31}, "C8": {"Vzz_1e21_V_per_m2": 3.0, "asymmetry": 0.14}, "C9": {"Vzz_1e21_V_per_m2": -3.2, "asymmetry": 1.0}, "C10": {"Vzz_1e21_V_per_m2": 1.09, "asymmetry": 0.29}, "C11": {"Vzz_1e21_V_per_m2": -3.14, "asymmetry": 0.23}, "C12": {"Vzz_1e21_V_per_m2": 2.59, "asymmetry": 0.33}, "C13": {"Vzz_1e21_V_per_m2": 0.96, "asymmetry": 0.57}, "C14": {"Vzz_1e21_V_per_m2": 2.11, "asymmetry": 0.57}, "C15": {"Vzz_1e21_V_per_m2": 2.45, "asymmetry": 0.26}, "C16": {"Vzz_1e21_V_per_m2": -2.96, "asymmetry": 0.05}, "C17": {"Vzz_1e21_V_per_m2": 3.08, "asymmetry": 0.03}, "C18": {"Vzz_1e21_V_per_m2": -1.9, "asymmetry": 0.25}, "C19": {"Vzz_1e21_V_per_m2": 2.96, "asymmetry": 0.18}, "C20": {"Vzz_1e21_V_per_m2": 0.98, "asymmetry": 0.44}, "C21": {"Vzz_1e21_V_per_m2": 3.18, "asymmetry": 0.03}, "C22": {"Vzz_1e21_V_per_m2": 3.18, "asymmetry": 0.05}, "C23": {"Vzz_1e21_V_per_m2": 2.86, "asymmetry": 0.09}, "C24": {"Vzz_1e21_V_per_m2": 2.39, "asymmetry": 0.32}, "C25": {"Vzz_1e21_V_per_m2": 2.89, "asymmetry": 0.14}, "C26": {"Vzz_1e21_V_per_m2": 2.51, "asymmetry": 0.72}, "C27": {"Vzz_1e21_V_per_m2": 3.73, "asymmetry": 0.31}, "C28": {"Vzz_1e21_V_per_m2": -2.66, "asymmetry": 0.55}, "C29": {"Vzz_1e21_V_per_m2": 2.64, "asymmetry": 0.21}, "C30": {"Vzz_1e21_V_per_m2": 3.32, "asymmetry": 0.09}, "H1": {"Vzz_1e21_V_per_m2": 2.63, "asymmetry": 0.01, "isotope": "2H", "quadrupole_coupling_size_MHz": 0.182, "highest_NQR_line_MHz": 0.136}, "H2": {"Vzz_1e21_V_per_m2": 2.85, "asymmetry": 0.05, "isotope": "2H", "quadrupole_coupling_size_MHz": 0.197, "highest_NQR_line_MHz": 0.15}, "H3": {"Vzz_1e21_V_per_m2": 2.9, "asymmetry": 0.06, "isotope": "2H", "quadrupole_coupling_size_MHz": 0.2, "highest_NQR_line_MHz": 0.154}, "H4": {"Vzz_1e21_V_per_m2": 2.89, "asymmetry": 0.06, "isotope": "2H", "quadrupole_coupling_size_MHz": 0.199, "highest_NQR_line_MHz": 0.153}, "H5": {"Vzz_1e21_V_per_m2": 2.74, "asymmetry": 0.07, "isotope": "2H", "quadrupole_coupling_size_MHz": 0.19, "highest_NQR_line_MHz": 0.145}, "H6": {"Vzz_1e21_V_per_m2": 3.03, "asymmetry": 0.17, "isotope": "2H", "quadrupole_coupling_size_MHz": 0.209, "highest_NQR_line_MHz": 0.166}, "H7": {"Vzz_1e21_V_per_m2": 2.91, "asymmetry": 0.05, "isotope": "2H", "quadrupole_coupling_size_MHz": 0.201, "highest_NQR_line_MHz": 0.153}, "H8": {"Vzz_1e21_V_per_m2": 2.76, "asymmetry": 0.02, "isotope": "2H", "quadrupole_coupling_size_MHz": 0.191, "highest_NQR_line_MHz": 0.144}, "H9": {"Vzz_1e21_V_per_m2": 2.79, "asymmetry": 0.05, "isotope": "2H", "quadrupole_coupling_size_MHz": 0.193, "highest_NQR_line_MHz": 0.147}, "H10": {"Vzz_1e21_V_per_m2": 2.88, "asymmetry": 0.06, "isotope": "2H", "quadrupole_coupling_size_MHz": 0.199, "highest_NQR_line_MHz": 0.152}, "H11": {"Vzz_1e21_V_per_m2": 2.77, "asymmetry": 0.03, "isotope": "2H", "quadrupole_coupling_size_MHz": 0.192, "highest_NQR_line_MHz": 0.145}, "H12": {"Vzz_1e21_V_per_m2": 2.78, "asymmetry": 0.04, "isotope": "2H", "quadrupole_coupling_size_MHz": 0.192, "highest_NQR_line_MHz": 0.146}, "H13": {"Vzz_1e21_V_per_m2": 2.89, "asymmetry": 0.22, "isotope": "2H", "quadrupole_coupling_size_MHz": 0.2, "highest_NQR_line_MHz": 0.16}, "H14": {"Vzz_1e21_V_per_m2": 2.92, "asymmetry": 0.07, "isotope": "2H", "quadrupole_coupling_size_MHz": 0.202, "highest_NQR_line_MHz": 0.155}, "H15": {"Vzz_1e21_V_per_m2": 2.76, "asymmetry": 0.03, "isotope": "2H", "quadrupole_coupling_size_MHz": 0.191, "highest_NQR_line_MHz": 0.144}, "H16": {"Vzz_1e21_V_per_m2": 2.88, "asymmetry": 0.08, "isotope": "2H", "quadrupole_coupling_size_MHz": 0.199, "highest_NQR_line_MHz": 0.153}, "H17": {"Vzz_1e21_V_per_m2": 2.83, "asymmetry": 0.06, "isotope": "2H", "quadrupole_coupling_size_MHz": 0.195, "highest_NQR_line_MHz": 0.15}, "H18": {"Vzz_1e21_V_per_m2": 2.88, "asymmetry": 0.06, "isotope": "2H", "quadrupole_coupling_size_MHz": 0.199, "highest_NQR_line_MHz": 0.152}, "H19": {"Vzz_1e21_V_per_m2": 2.77, "asymmetry": 0.03, "isotope": "2H", "quadrupole_coupling_size_MHz": 0.192, "highest_NQR_line_MHz": 0.145}, "H20": {"Vzz_1e21_V_per_m2": 2.81, "asymmetry": 0.06, "isotope": "2H", "quadrupole_coupling_size_MHz": 0.194, "highest_NQR_line_MHz": 0.149}, "H21": {"Vzz_1e21_V_per_m2": 2.83, "asymmetry": 0.07, "isotope": "2H", "quadrupole_coupling_size_MHz": 0.195, "highest_NQR_line_MHz": 0.15}, "H22": {"Vzz_1e21_V_per_m2": 2.84, "asymmetry": 0.07, "isotope": "2H", "quadrupole_coupling_size_MHz": 0.196, "highest_NQR_line_MHz": 0.151}, "H23": {"Vzz_1e21_V_per_m2": 2.83, "asymmetry": 0.06, "isotope": "2H", "quadrupole_coupling_size_MHz": 0.196, "highest_NQR_line_MHz": 0.15}, "H24": {"Vzz_1e21_V_per_m2": 2.85, "asymmetry": 0.07, "isotope": "2H", "quadrupole_coupling_size_MHz": 0.197, "highest_NQR_line_MHz": 0.151}, "O1": {"Vzz_1e21_V_per_m2": 13.7, "asymmetry": 0.61, "isotope": "17O", "quadrupole_coupling_size_MHz": 8.49, "highest_NQR_line_MHz": 2.4}, "O2": {"Vzz_1e21_V_per_m2": -12.6, "asymmetry": 0.55, "isotope": "17O", "quadrupole_coupling_size_MHz": 7.78, "highest_NQR_line_MHz": 2.22}, "N1": {"Vzz_1e21_V_per_m2": -9.08, "asymmetry": 0.89, "Vzz_axis": "at 35° to its shortest bond (to C)", "isotope": "14N", "quadrupole_coupling_size_MHz": 4.49, "highest_NQR_line_MHz": 4.36}, "N2": {"Vzz_1e21_V_per_m2": -6.57, "asymmetry": 0.52, "Vzz_axis": "at 87° to the line to its nearest atom, an H", "isotope": "14N", "quadrupole_coupling_size_MHz": 3.25, "highest_NQR_line_MHz": 2.86}, "N3": {"Vzz_1e21_V_per_m2": -7.92, "asymmetry": 0.36, "Vzz_axis": "at 89° to its shortest bond (to C)", "isotope": "14N", "quadrupole_coupling_size_MHz": 3.92, "highest_NQR_line_MHz": 3.29}, "N4": {"Vzz_1e21_V_per_m2": -7.81, "asymmetry": 0.32, "Vzz_axis": "at 55° to its shortest bond (to C)", "isotope": "14N", "quadrupole_coupling_size_MHz": 3.86, "highest_NQR_line_MHz": 3.21}}}, "ground_state": {"method": "r²SCAN+rVV10", "program": "dft", "energy_above_hull_meV_per_atom": 189, "magnetic_order": "none"}, "notes_on_the_results": {"notes": ["By Löwdin's projections, N1's p orbital along the axis of Vzz holds 1.53 electrons, and the two across it 1.12 each on average; N3's p orbital along the axis of Vzz holds 1.52 electrons, and the two across it 1.13 each on average; N4's p orbital along the axis of Vzz holds 1.58 electrons, and the two across it 1.19 each on average. These counts move charge from anions to cations, so they compare only between sites with like neighbours, and to about 0.03 electron. In our tests such counts followed large changes of a gradient, but not always those of about 10%.", "Where the asymmetry is near 1, Vzz's sign and axis say little.", "The remaining notes are on the crystal's structure and ground state.", "Its volume ends 7% smaller than in the measured structure from which it began. The calculation leaves out thermal and zero-point expansion."]}, "run_times": {"this_property": ["r²SCAN+rVV10 single point with electric field gradients (60 atoms, 80 k-points): 53 s on 16 vCPUs (Intel Xeon).", "r²SCAN+rVV10 single point (60 atoms, 80 k-points): 1.9 min on 16 vCPUs (Intel Xeon).", "Together these used 45 vCPU-minutes."]}}